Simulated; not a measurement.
{"formula": "FeTiO3", "space_group": "P1", "property": "a structure, formation energy and energy above competing phases from up to four learned potentials", "method": {"name": "a look by learned potentials, starting from the crystal as relaxed in r²SCAN+U (U = 2.5 eV on Fe and 1.4 eV on Ti)", "program": "UPET 0.3.1; MACE 0.3.16; ASE 3.30", "run_in": "the learned potential PET-OMATPES", "as_run": ["Learned potentials relaxed the crystal again, with its symmetry kept, so the structure and all values here come from their relaxations and not from DFT's. They give no moments and no gap. This is PET-OMATPES's structure."], "in_general": "Up to four learned potentials, and not DFT, relax the crystal, its elements and its likeliest competing phases: PET-MAD 1.6 and PET-OMATPES, which learned r²SCAN, and PET-OMat and MACE-MPA-0, which learned PBE. The first that suits it gives the values. None has dispersion or tells magnetic orders apart. For nine in ten dense, nonmagnetic crystals, volume was within 1% of r²SCAN's, and energy above competing phases within 25 meV per atom. ASE relaxes each structure, and our own scripts compare their energies. A gas is taken as a solid, with a fixed correction to r²SCAN's gas in the potentials that learned that functional."}, "notes": ["potential | learned from | space group | volume (Å³ per atom) | formation energy (eV per atom) | height above the lowest mixture (meV per atom) | height above the formula's lowest other listed structure (meV per atom)", "PET-OMATPES learned plain r²SCAN, with no Hubbard U and no fitted references, so its energies aren't on the scale of a ground state in r²SCAN+U.", "Fixed settings of the potentials' relaxations of a crystal and its competing phases, unless a run says otherwise: BFGS moves the atoms and the cell together, in steps of up to 0.15 Å, until the forces are under 0.003 eV/Å or ten energies in a row lie within 0.04 meV per atom. It stops after 300 steps, or fewer in a cell of over 20 atoms, and has then settled only if its energy moved by under 2 meV per atom in the last fifth of those steps."], "caution": "Some of these results are doubtful; see the notes after them.", "structure": {"cell": {"a": 5.078, "b": 5.108, "c": 5.515, "alpha": 116.76, "beta": 90.01, "gamma": 119.75}, "sites": [["Fe", "1a", 0, 0, 0], ["Fe", "1a", 0.2949, 0.5789, 0.8706], ["Ti", "1a", 0.501, 0.9979, 0.497], ["Ti", "1a", 0.7912, 0.5811, 0.374], ["O", "1a", 0.0818, 0.7764, 0.1919], ["O", "1a", 0.2027, 0.8017, 0.6663], ["O", "1a", 0.426, 0.5145, 0.2059], ["O", "1a", 0.585, 0.4562, 0.6677], ["O", "1a", 0.6946, 0.1242, 0.2058], ["O", "1a", 0.8633, 0.0686, 0.6753]], "relaxed_in": "r²SCAN+U (U = 2.5 eV on Fe and 1.4 eV on Ti)", "starting_structure": "a measured one from the Crystallography Open Database"}, "values": {"volume_in_a_learned_potential_at_its_own_relaxed_structure_in_Å³_per_atom": 10.27, "formation_energy_in_a_learned_potential_at_its_own_relaxed_structures_in_eV_per_atom": -2.509, "energy_above_competing_phases_in_a_learned_potential_at_its_own_relaxed_structures_in_meV_per_atom": 10}, "notes_on_the_results": {"notes": ["Learned potentials relaxed the crystal again, with its symmetry kept, so the structure and all values here come from their relaxations and not from DFT's. They give no moments and no gap. This is PET-OMATPES's structure.", "Relaxed FeTiO₃: space group R-3, 10 atoms in the primitive cell, 10.27 Å³ per atom, 4.91 g/cm³", "{\"group\": \"R-3\", \"cell\": {\"a\": 5.098, \"c\": 13.686}, \"sites\": [[\"Fe\", \"6c\", 0, 0, 0.149], [\"Ti\", \"6c\", 0, 0, 0.3491], [\"O\", \"18f\", 0.0139, 0.3626, 0.9196]]}", "The crystal began in space group P1 with 10 atoms in the primitive cell, and ended within 0.03 Å of this higher symmetry.", "Neighbours: Fe has 6 O (3 at 2.04 and 3 at 2.13 Å) [FeO₆ octahedron, angles 80 to 101°]. Ti has 6 O (3 at 1.92 and 3 at 2.07 Å) [TiO₆ octahedron, angles 83 to 100°]. O has 2 Ti at 1.92 and 2.07 Å and 2 Fe at 2.04 and 2.13 Å. The shortest Fe–Ti distance is 2.74 Å, Ti–Ti 2.97 Å and Fe–Fe 2.98 Å.", "PET-OMATPES | r²SCAN | R-3 | 10.27 | −2.509 | 10 | −12", "PET-OMat | PBE | R-3 | 10.92 | not given | not given | −21", "MACE-MPA-0 | PBE | R-3 | 11.06 | not given | not given | −41", "Each potential's energies are on its own scale. It relaxed the elements too, and the listed phases that were likeliest to compete: 16 compounds of other formulas and one other structure of this formula. In PET-OMATPES the energy above these competing phases is 10 meV per atom, which is the height above the mixture.", "PET-MAD is left out, since it learned from calculations without spin. PET-OMat and MACE-MPA-0 learned the oxides and fluorides of Fe with a Hubbard U and the metal without, so those energies can't be compared. Given the above, the following numbers count as no result, and can be far off. PET-MAD gave a volume of 9.47 Å³ per atom, a formation energy of −2.540 eV per atom, a height of 30 meV per atom above the lowest mixture and a height of 81 meV per atom above the formula's lowest other listed structure. PET-OMat gave a formation energy of −1.854 eV per atom and a height of 57 meV per atom above the lowest mixture. MACE-MPA-0 gave a formation energy of −1.787 eV per atom and a height of 55 meV per atom above the lowest mixture.", "In PET-OMATPES, the lowest mixture is 71% Fe₆Ti₄O₁₅ (from the Materials Project, space group P-1), 26% TiO₂ (from the Materials Project, space group I4_1/amd) and 3% elemental Fe (space group Im-3m), by atoms. In PET-OMat, it is 60% TiO₂ (from the Materials Project, space group C2/m), 35% Fe₃O₄ (space group Fd-3m) and 5% elemental Fe (space group Im-3m), by atoms. In MACE-MPA-0, it is 60% TiO₂ (from the Materials Project, space group C2/m), 35% Fe₃O₄ (from the Materials Project, space group Imma, relaxed from C2/c) and 5% elemental Fe (space group Im-3m), by atoms. In PET-MAD, it is 50% Fe₃TiO₆ (from the Materials Project, space group R3), 45% TiO₂ (from the Materials Project, space group I4_1/amd) and 5% elemental Fe (space group Im-3m), by atoms. In each potential, the formula's lowest other listed structure is FeTiO₃ (from the Materials Project, space group R3c).", "Relaxing the crystal took 26 steps in PET-OMATPES (from PET-OMat's result), 22 steps in PET-OMat and 25 steps in MACE-MPA-0."]}, "run_times": {"this_calculation": ["The learned potentials MACE-MPA-0, PET-MAD, PET-OMat and PET-OMATPES, relaxation in each, 24 runs: from 20 s (14 atoms) to 1.7 min (70 atoms) on 4 vCPUs, summing to 17 min."]}}